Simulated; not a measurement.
{"material": "amorphous In₂O₃ on monolayer WSe₂", "family": "amorphous insulators on monolayer channels", "design": {"channel": "WSe2", "host": "In", "guest": null, "share": 0.2, "nitrogen": 0}, "what": "one periodic stack of amorphous In₂O₃ and monolayer WSe₂, with two interfaces", "formula": "In56W12H8O88Se24", "method": "A stack is periodic, with one perfect trigonal prismatic sheet of 12 formula units between the two faces of a film of the insulator. The film was melted and quenched alone by the learned potential PET-MAD, with every mass set to 25 u, and four hydrogens on each face, which extra anions balance (two H₂O in an oxide). Restraints kept it within 21 Å, the anions apart, and each hydrogen on an anion near its face. That potential, with D3's dispersion, laid the sheet on the film and set the stack's height. Then r²SCAN+rVV10 relaxed its atoms for up to about eight steps at Γ, and r²SCAN at one other k-point lined up the sheet and the film's middle by the potentials at their atoms. The insulator's edges are medians over 6 cells of the glass alone, which PET-MAD quenched and r²SCAN relaxed. They are from PBE0 with 1/ε∞ of exact exchange, in one snapshot of PET-MAD's zero-point and 300 K vibrations. The sheet is cut from the 2H crystal, as r²SCAN+rVV10 relaxes that. Its edges are the free sheet's in HSE06, each moved as spin–orbit coupling moves r²SCAN's. The code is our DFT code, but for the crystal, the spin–orbit shifts and the glass's ε∞, which are VASP's.", "check_against_measurements": {"summary": "This method failed its check, against 20 barriers for holes by photoemission on MoS₂ and WS₂ of one or more layers. A change of insulator was 1.31 eV off (root mean square), where 0.5 was allowed and predicting no change gives 1.28. The values were 1.0 eV off, and the worst, one each of TiO₂ and ZnO, 2.5 eV. Three changes of channel on silica were 0.95 eV off, against 0.57. Six conduction edges by internal photoemission were from 0.4 eV too low to 1.4 eV too high. These figures are from before hydrogen was tethered to the anions in the melt. The channel's gap, which the barrier for electrons subtracts, is unchecked, as are the density, the permittivity and the bonds.", "properties": {}}, "caveats": ["The barriers rest on the dipoles of the film's faces, which the potential and the assumed amount of hydrogen set, and the standard errors leave that out. The potential feels no long-range field, and nothing keeps a film unpolarised. So a stack's barriers are for the film's middle, between faces whose own can differ by 2 eV. An insulator that is grown on a sheet may meet it quite differently, and its screening of the sheet's gap isn't included.", "A stack has a gap if r²SCAN gives it over 0.3 eV at its one k-point. The others are averaged in, and the mean is unsound if they are the majority.", "By our own rule, a cell is partly crystallised if its cations' strongest Bragg peak is over half a perfect crystal's. Glassy ones have 0.15 to 0.4 of it, and some lie between.", "The hybrid's gaps of these glasses can miss those of real films by about 2 eV either way. Silica's is 9.9 eV against a measured 8.9 (Afanas'ev and Stesmans, 2000).", "The quick quench leaves defects in some films, such as molecules of water, or silicon with under four anions."], "this_stack": {"electron_barrier_ev": -1.608, "hole_barrier_ev": 2.198, "r2scan_gap_at_one_k_point_ev": 1.046}, "mean_of_all_stacks": {"electron_barrier_ev": -1.745, "hole_barrier_ev": 2.335, "percent_with_a_gap": 100.0}, "partly_crystallised": false, "strongest_bragg_peak_of_the_cations": 0.233, "closest_pair_across_without_hydrogen": {"atoms": "Se–O", "angstrom": 2.87}, "hydrogens_on_no_anion": 0, "oxygens_with_two_or_more_hydrogens": 0, "quench_ps": 15.6, "structure_from_learned_potential": {"lattice_angstrom": [[11.424, 0.0, 0.0], [-5.712, 9.894, 0.0], [0.0, 0.0, 25.674]], "sites_fractional": [["W", 0.1369, 0.6595, 0.0665], ["Se", 0.8042, 0.3267, 0.0015], ["Se", 0.8038, 0.3253, 0.1308], ["W", 0.3039, 0.9929, 0.0665], ["Se", 0.9699, 0.6607, 0.0026], ["Se", 0.97, 0.6588, 0.1318], ["W", 0.1363, 0.1585, 0.0676], ["Se", 0.8042, 0.8284, 0.0032], ["Se", 0.8025, 0.8258, 0.1324], ["W", 0.3028, 0.4926, 0.0663], ["Se", 0.969, 0.1588, 0.0035], ["Se", 0.9699, 0.1602, 0.1322], ["W", 0.4698, 0.8276, 0.0656], ["Se", 0.1367, 0.4931, 0.0015], ["Se", 0.1375, 0.4933, 0.1315], ["W", 0.4692, 0.3249, 0.0665], ["Se", 0.1362, 0.9926, 0.0024], ["Se", 0.138, 0.9929, 0.1322], ["W", 0.6368, 0.6606, 0.0665], ["Se", 0.3013, 0.3239, 0.0026], ["Se", 0.3028, 0.3257, 0.1312], ["W", 0.802, 0.9927, 0.0677], ["Se", 0.4702, 0.6592, 0.0012], ["Se", 0.4696, 0.6623, 0.1296], ["W", 0.6371, 0.1589, 0.066], ["Se", 0.3022, 0.8262, 0.001], ["Se", 0.3038, 0.8263, 0.131], ["W", 0.8038, 0.4923, 0.0667], ["Se", 0.4701, 0.1595, 0.0013], ["Se", 0.4717, 0.1592, 0.1308], ["W", 0.9702, 0.8268, 0.0676], ["Se", 0.6363, 0.4924, 0.0021], ["Se", 0.637, 0.4928, 0.1304], ["W", 0.9707, 0.3271, 0.0667], ["Se", 0.6377, 0.993, 0.0015], ["Se", 0.6349, 0.9925, 0.1315], ["O", 0.437, 0.412, 0.3191], ["O", 0.7313, 0.1477, 0.6046], ["O", 0.6457, 0.2676, 0.3322], ["In", 0.0492, 0.6824, 0.595], ["In", 0.504, 0.0982, 0.2808], ["O", 0.6492, 0.0228, 0.7884], ["In", 0.0746, 0.9764, 0.7669], ["O", 0.3668, 0.0885, 0.3425], ["O", 0.1923, 0.706, 0.6648], ["O", 0.2795, 0.0764, 0.738], ["In", 0.1229, 0.7907, 0.3092], ["O", 0.4674, 0.9708, 0.6664], ["O", 0.6255, 0.7024, 0.4892], ["In", 0.555, 0.4067, 0.2438], ["O", 0.0181, 0.341, 0.642], ["In", 0.7078, 0.4935, 0.5799], ["O", 0.8944, 0.7048, 0.4875], ["In", 0.3045, 0.6899, 0.7411], ["O", 0.1574, 0.5701, 0.5648], ["O", 0.4523, 0.6429, 0.3823], ["O", 0.7582, 0.9221, 0.6536], ["In", 0.0819, 0.7836, 0.4528], ["In", 0.7198, 0.1945, 0.3962], ["In", 0.8928, 0.4543, 0.4837], ["In", 0.4975, 0.277, 0.4968], ["O", 0.8735, 0.4035, 0.4008], ["In", 0.4021, 0.7577, 0.3187], ["O", 0.2853, 0.1735, 0.5256], ["In", 0.6088, 0.6323, 0.332], ["O", 0.1036, 0.8797, 0.8343], ["In", 0.0797, 0.2769, 0.7143], ["In", 0.92, 0.1224, 0.4855], ["O", 0.7325, 0.7824, 0.3914], ["In", 0.4841, 0.5753, 0.5529], ["O", 0.8736, 0.1536, 0.7373], ["In", 0.7123, 0.9831, 0.2974], ["O", 0.4437, 0.6384, 0.6262], ["O", 0.8389, 0.1378, 0.3528], ["In", 0.4975, 0.2979, 0.3716], ["In", 0.303, 0.7139, 0.5123], ["O", 0.4127, 0.2013, 0.2448], ["O", 0.8967, 0.9739, 0.3027], ["O", 0.6087, 0.7206, 0.8476], ["O", 0.5067, 0.4064, 0.5574], ["In", 0.4125, 0.5521, 0.8396], ["O", 0.1266, 0.1076, 0.3687], ["O", 0.4962, 0.4997, 0.7749], ["O", 0.5387, 0.1775, 0.4309], ["O", 0.1511, 0.2447, 0.2721], ["O", 0.3908, 0.3503, 0.677], ["O", 0.171, 0.4252, 0.3589], ["O", 0.9908, 0.8455, 0.59], ["In", 0.2256, 0.245, 0.8535], ["In", 0.0821, 0.5442, 0.3766], ["O", 0.071, 0.6279, 0.8843], ["In", 0.707, 0.6799, 0.7861], ["O", 0.1786, 0.7997, 0.5329], ["O", 0.3118, 0.8706, 0.7617], ["O", 0.5118, 0.7633, 0.7196], ["In", 0.0547, 0.4674, 0.8377], ["O", 0.2469, 0.7662, 0.3659], ["O", 0.7154, 0.0481, 0.4542], ["O", 0.09, 0.9246, 0.2703], ["In", 0.1336, 0.3803, 0.529], ["O", 0.852, 0.9077, 0.7827], ["O", 0.0987, 0.1714, 0.784], ["O", 0.5701, 0.2234, 0.7569], ["O", 0.0961, 0.6054, 0.4557], ["O", 0.8936, 0.6027, 0.6524], ["O", 0.889, 0.4926, 0.5654], ["In", 0.4214, 0.0628, 0.7987], ["O", 0.2459, 0.9805, 0.4531], ["O", 0.7483, 0.9948, 0.8849], ["O", 0.0329, 0.8315, 0.7092], ["O", 0.0361, 0.1116, 0.8849], ["O", 0.3396, 0.8862, 0.2688], ["In", 0.2588, 0.9207, 0.686], ["O", 0.6984, 0.6735, 0.7059], ["O", 0.6562, 0.0839, 0.2471], ["O", 0.6681, 0.5043, 0.3784], ["O", 0.3638, 0.7036, 0.8257], ["O", 0.4349, 0.8568, 0.459], ["In", 0.7205, 0.9397, 0.7315], ["O", 0.5042, 0.1153, 0.5418], ["In", 0.5354, 0.1461, 0.6255], ["O", 0.8834, 0.2828, 0.8334], ["O", 0.2029, 0.4172, 0.8452], ["In", 0.7146, 0.6088, 0.4463], ["O", 0.7912, 0.684, 0.9106], ["O", 0.0731, 0.1328, 0.6625], ["In", 0.4277, 0.2908, 0.7472], ["In", 0.7585, 0.2442, 0.7662], ["In", 0.2443, 0.2211, 0.6103], ["O", 0.4056, 0.4087, 0.894], ["In", 0.9423, 0.7034, 0.865], ["In", 0.6301, 0.0264, 0.5303], ["O", 0.7069, 0.6744, 0.5879], ["O", 0.7125, 0.582, 0.2776], ["O", 0.3923, 0.324, 0.4334], ["In", 0.9034, 0.1113, 0.6135], ["In", 0.2179, 0.5282, 0.6348], ["In", 0.4843, 0.5588, 0.694], ["O", 0.5842, 0.7748, 0.287], ["In", 0.7956, 0.476, 0.3174], ["O", 0.9265, 0.3016, 0.5066], ["O", 0.699, 0.439, 0.4895], ["O", 0.2734, 0.6093, 0.2695], ["O", 0.4186, 0.9525, 0.8649], ["O", 0.2494, 0.4895, 0.7136], ["O", 0.4815, 0.8415, 0.5605], ["O", 0.0014, 0.5788, 0.3095], ["In", 0.2855, 0.0, 0.5441], ["O", 0.548, 0.9518, 0.3577], ["In", 0.9383, 0.9158, 0.3778], ["In", 0.5885, 0.8242, 0.4293], ["O", 0.3304, 0.5464, 0.4935], ["O", 0.1103, 0.6149, 0.7795], ["In", 0.8969, 0.1025, 0.8234], ["O", 0.7292, 0.38, 0.2369], ["In", 0.19, 0.1368, 0.4506], ["O", 0.8821, 0.4074, 0.7208], ["In", 0.2909, 0.4469, 0.2786], ["In", 0.8519, 0.3692, 0.6387], ["O", 0.7913, 0.9773, 0.545], ["In", 0.2294, 0.7877, 0.8394], ["O", 0.2751, 0.4094, 0.5872], ["O", 0.9726, 0.9798, 0.4592], ["In", 0.2308, 0.1168, 0.2907], ["In", 0.5408, 0.848, 0.6375], ["O", 0.3776, 0.2152, 0.8263], ["O", 0.3091, 0.0688, 0.6226], ["O", 0.0063, 0.7809, 0.3784], ["O", 0.1301, 0.2851, 0.453], ["In", 0.5548, 0.8808, 0.8473], ["In", 0.393, 0.9701, 0.4041], ["In", 0.8435, 0.8281, 0.533], ["In", 0.9602, 0.6164, 0.7302], ["In", 0.8556, 0.7773, 0.6535], ["O", 0.4494, 0.5062, 0.2192], ["In", 0.3153, 0.4575, 0.4196], ["O", 0.6579, 0.345, 0.6379], ["O", 0.8418, 0.6119, 0.7962], ["O", 0.0514, 0.174, 0.555], ["In", 0.0385, 0.2186, 0.3403], ["H", 0.3341, 0.8548, 0.2333], ["H", 0.5056, 0.6024, 0.2262], ["H", 0.9438, 0.9423, 0.2789], ["H", 0.7205, 0.2907, 0.2357], ["H", 0.0143, 0.13, 0.9193], ["H", 0.7246, 0.6984, 0.8921], ["H", 0.77, 0.9318, 0.9009], ["H", 0.47, 0.3808, 0.8846]]}, "structure_after_r2scan": {"lattice_angstrom": [[11.424, 0.0, 0.0], [-5.712, 9.894, 0.0], [0.0, 0.0, 25.674]], "sites_fractional": [["W", 0.0845, 0.6164, 0.0596], ["Se", 0.7518, 0.283, 0.9941], ["Se", 0.7498, 0.2808, 0.1246], ["W", 0.2506, 0.9498, 0.0596], ["Se", 0.918, 0.6169, 0.9951], ["Se", 0.9181, 0.6156, 0.1253], ["W", 0.084, 0.1155, 0.061], ["Se", 0.751, 0.7838, 0.9954], ["Se", 0.7496, 0.7823, 0.1253], ["W", 0.2503, 0.4493, 0.0594], ["Se", 0.9171, 0.1164, 0.9967], ["Se", 0.9163, 0.1161, 0.1257], ["W", 0.4172, 0.7844, 0.0584], ["Se", 0.0836, 0.4495, 0.9944], ["Se", 0.0848, 0.4502, 0.1251], ["W", 0.4169, 0.2815, 0.06], ["Se", 0.0831, 0.9494, 0.9951], ["Se", 0.0845, 0.9488, 0.1258], ["W", 0.5835, 0.6162, 0.0595], ["Se", 0.2497, 0.2809, 0.9955], ["Se", 0.2513, 0.2836, 0.1255], ["W", 0.7492, 0.9491, 0.0603], ["Se", 0.417, 0.616, 0.9938], ["Se", 0.4164, 0.6191, 0.123], ["W", 0.5838, 0.1157, 0.0589], ["Se", 0.2496, 0.7835, 0.994], ["Se", 0.2515, 0.7834, 0.1245], ["W", 0.7524, 0.4488, 0.0599], ["Se", 0.4167, 0.1163, 0.994], ["Se", 0.4179, 0.1149, 0.1247], ["W", 0.9175, 0.7828, 0.0605], ["Se", 0.585, 0.4486, 0.9955], ["Se", 0.5858, 0.4491, 0.124], ["W", 0.9176, 0.2838, 0.0602], ["Se", 0.5845, 0.9497, 0.9938], ["Se", 0.5822, 0.9493, 0.1248], ["O", 0.45, 0.4245, 0.3204], ["O", 0.7403, 0.1508, 0.6077], ["O", 0.6622, 0.2837, 0.3325], ["In", 0.0566, 0.6939, 0.597], ["In", 0.5185, 0.1059, 0.284], ["O", 0.6493, 0.0292, 0.7847], ["In", 0.0886, 0.9859, 0.7708], ["O", 0.3794, 0.1027, 0.345], ["O", 0.1826, 0.7077, 0.6671], ["O", 0.2928, 0.0891, 0.7392], ["In", 0.1369, 0.8021, 0.312], ["O", 0.4656, 0.9725, 0.6649], ["O", 0.6414, 0.7098, 0.4923], ["In", 0.5622, 0.4144, 0.2425], ["O", 0.0331, 0.3437, 0.6413], ["In", 0.7231, 0.5088, 0.5873], ["O", 0.9086, 0.7152, 0.4916], ["In", 0.3124, 0.6991, 0.745], ["O", 0.17, 0.5796, 0.5669], ["O", 0.4673, 0.6567, 0.3853], ["O", 0.7707, 0.935, 0.6562], ["In", 0.0944, 0.7945, 0.4558], ["In", 0.7303, 0.2027, 0.3962], ["In", 0.9058, 0.4605, 0.4872], ["In", 0.5151, 0.2918, 0.499], ["O", 0.8907, 0.406, 0.406], ["In", 0.416, 0.7721, 0.3218], ["O", 0.3032, 0.1887, 0.5266], ["In", 0.6216, 0.6445, 0.3334], ["O", 0.1082, 0.8823, 0.838], ["In", 0.0921, 0.2836, 0.7161], ["In", 0.9332, 0.1317, 0.4873], ["O", 0.7466, 0.7927, 0.3941], ["In", 0.4976, 0.5856, 0.5569], ["O", 0.887, 0.1549, 0.7392], ["In", 0.7299, 0.9973, 0.2968], ["O", 0.4543, 0.6497, 0.6293], ["O", 0.8522, 0.1476, 0.3541], ["In", 0.5129, 0.3117, 0.3728], ["In", 0.3152, 0.7245, 0.5144], ["O", 0.4268, 0.2084, 0.2464], ["O", 0.9078, 0.9801, 0.3044], ["O", 0.615, 0.7453, 0.8479], ["O", 0.5253, 0.4195, 0.5604], ["In", 0.426, 0.5701, 0.8444], ["O", 0.1399, 0.1194, 0.3714], ["O", 0.5094, 0.5133, 0.7793], ["O", 0.553, 0.1905, 0.4325], ["O", 0.1628, 0.2556, 0.2758], ["O", 0.4121, 0.3704, 0.6792], ["O", 0.1859, 0.4394, 0.3616], ["O", 0.0018, 0.8582, 0.5928], ["In", 0.2486, 0.2586, 0.8553], ["In", 0.0917, 0.5535, 0.3798], ["O", 0.0857, 0.6347, 0.8866], ["In", 0.7208, 0.6824, 0.7968], ["O", 0.1924, 0.8117, 0.5362], ["O", 0.3169, 0.8797, 0.763], ["O", 0.5151, 0.7752, 0.721], ["In", 0.0718, 0.4768, 0.8392], ["O", 0.2592, 0.7765, 0.3691], ["O", 0.7276, 0.0556, 0.4557], ["O", 0.1023, 0.9358, 0.2739], ["In", 0.147, 0.3892, 0.5318], ["O", 0.872, 0.9204, 0.7899], ["O", 0.1201, 0.1862, 0.7855], ["O", 0.5869, 0.2359, 0.7529], ["O", 0.1084, 0.6158, 0.4592], ["O", 0.8902, 0.6177, 0.6529], ["O", 0.901, 0.501, 0.5689], ["In", 0.4423, 0.0743, 0.7961], ["O", 0.2591, 0.9913, 0.4556], ["O", 0.7627, 0.0178, 0.8844], ["O", 0.0459, 0.8448, 0.7108], ["O", 0.0578, 0.1242, 0.8857], ["O", 0.349, 0.8954, 0.271], ["In", 0.2631, 0.9303, 0.6875], ["O", 0.7132, 0.7136, 0.7159], ["O", 0.6699, 0.0947, 0.2465], ["O", 0.6849, 0.5181, 0.3784], ["O", 0.3694, 0.7159, 0.8287], ["O", 0.4475, 0.8651, 0.4595], ["In", 0.7324, 0.9335, 0.7366], ["O", 0.5183, 0.1262, 0.5439], ["In", 0.5423, 0.1545, 0.6286], ["O", 0.8995, 0.294, 0.8314], ["O", 0.2192, 0.4274, 0.8482], ["In", 0.7333, 0.6196, 0.4474], ["O", 0.7567, 0.6343, 0.8824], ["O", 0.0889, 0.1406, 0.6645], ["In", 0.4424, 0.3042, 0.7492], ["In", 0.774, 0.2507, 0.7638], ["In", 0.259, 0.2333, 0.6125], ["O", 0.423, 0.4229, 0.8964], ["In", 0.9512, 0.6942, 0.8619], ["In", 0.6443, 0.0383, 0.5325], ["O", 0.7154, 0.6879, 0.5929], ["O", 0.7179, 0.5928, 0.2762], ["O", 0.4075, 0.3379, 0.435], ["In", 0.9196, 0.1178, 0.6154], ["In", 0.2295, 0.5377, 0.6372], ["In", 0.4987, 0.5774, 0.6995], ["O", 0.5973, 0.79, 0.2914], ["In", 0.8063, 0.4896, 0.3135], ["O", 0.9358, 0.3067, 0.5132], ["O", 0.7154, 0.4502, 0.4905], ["O", 0.2882, 0.6234, 0.2722], ["O", 0.4314, 0.9705, 0.8657], ["O", 0.2587, 0.4993, 0.7158], ["O", 0.497, 0.8507, 0.5614], ["O", 0.0123, 0.5895, 0.3123], ["In", 0.3, 0.0132, 0.5453], ["O", 0.5584, 0.9806, 0.3547], ["In", 0.9521, 0.9272, 0.3794], ["In", 0.6033, 0.8294, 0.435], ["O", 0.3458, 0.5584, 0.4963], ["O", 0.1187, 0.6215, 0.781], ["In", 0.9194, 0.1171, 0.8252], ["O", 0.7414, 0.3955, 0.2344], ["In", 0.2049, 0.1498, 0.4525], ["O", 0.8994, 0.4122, 0.7165], ["In", 0.3019, 0.4586, 0.2809], ["In", 0.8623, 0.3643, 0.6359], ["O", 0.8045, 0.9876, 0.5468], ["In", 0.2425, 0.8031, 0.8426], ["O", 0.2903, 0.4206, 0.5895], ["O", 0.9874, 0.9906, 0.4609], ["In", 0.2455, 0.1295, 0.2922], ["In", 0.5539, 0.8601, 0.6396], ["O", 0.3979, 0.2256, 0.8271], ["O", 0.32, 0.0818, 0.6238], ["O", 0.0181, 0.79, 0.3813], ["O", 0.1416, 0.2971, 0.455], ["In", 0.5663, 0.9005, 0.8487], ["In", 0.4061, 0.9832, 0.4062], ["In", 0.8535, 0.8362, 0.5363], ["In", 0.9781, 0.6228, 0.7263], ["In", 0.8669, 0.7942, 0.6581], ["O", 0.443, 0.4976, 0.2167], ["In", 0.3299, 0.4707, 0.4222], ["O", 0.6721, 0.3507, 0.6399], ["O", 0.8592, 0.6153, 0.7906], ["O", 0.0675, 0.1812, 0.5566], ["In", 0.0534, 0.2326, 0.3444], ["H", 0.3415, 0.8595, 0.2362], ["H", 0.497, 0.5956, 0.217], ["H", 0.9588, 0.9525, 0.281], ["H", 0.7328, 0.3064, 0.2329], ["H", 0.0356, 0.1396, 0.9204], ["H", 0.7369, 0.6957, 0.9015], ["H", 0.7786, 0.9498, 0.9], ["H", 0.4968, 0.4069, 0.8883]]}, "definitions": "The barrier for holes is the channel's valence edge less the insulator's, and that for electrons is the insulator's conduction edge less the channel's. By our own rule, the glass's valence edge passes over one filled level for every 20 anions, which in oxides usually puts it 0.2 to 0.7 eV under the highest, and with nitrogen can put it further. Its conduction edge passes over up to as many empty levels that are spread over fewer than ten atoms.", "run_times": ["r²SCAN and HSE06 on the channel in our DFT code, 2 runs (3 to 12 atoms): 24 to 45 s each on 16 vCPUs (AMD EPYC, Intel Xeon).", "melt, quench and vibrations of the glass with PET-MAD, 6 runs (115 atoms): 1,498 to 3,510 s each on 4 vCPUs (AMD EPYC, Intel Xeon).", "r²SCAN relaxation of the glass in our DFT code, 6 runs (115 atoms): 99 to 531 s each on 16 vCPUs (AMD EPYC, Intel Xeon).", "levels of the glass in our DFT code, once with HSE06 and twice with dielectric-dependent PBE0, 6 runs (115 atoms): 359 to 813 s each on 16 vCPUs (AMD EPYC, Intel Xeon).", "melt and quench of the film with PET-MAD, 16 runs (152 atoms): 2,346 to 2,869 s each on 4 vCPUs (AMD EPYC).", "relaxation of the sheet on the film with PET-MAD and D3, 16 runs (188 atoms): 472 to 1,259 s each on 4 vCPUs (AMD EPYC).", "r²SCAN+rVV10 relaxation of the stack in our DFT code, 16 runs (188 atoms): 84 to 374 s each on 16 vCPUs (AMD EPYC, Intel Xeon)."]}